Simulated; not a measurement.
{"formula": "BaAu", "space_group": "Pnma", "property": "phonon-limited electrical resistivity", "method": {"name": "Harmonic phonons and their coupling to the electrons by linear response in r²SCAN, without spin–orbit coupling, and then the Boltzmann equation, whose result our own script scales to the converged plasma energy", "program": "dft", "known_error": "In our tests it gave 0.35 to 1.6 times the measured resistivities of 37 compounds, and typically 0.85 times."}, "notes": ["The mesh of phonons stands for a supercell 13 Å wide. The electrons' smearing of 0.4 eV, with which the phonons were calculated, can hide a weak charge-density wave. For the sums over the Fermi surface, the phonons and their coupling were interpolated onto a much denser mesh.", "The resistivity that is given without an axis is the inverse of the conductivity's mean over directions, the mean free path is a mean too, and the plasma energy a root mean square.", "The mean free path isn't scaled to the converged plasma energy, and its convergence with the mesh for the Fermi surface wasn't checked. With an eighth of the points on the mesh for the Fermi surface, the resistivity comes out within 1%, and the wire's differs by under 1%. The full mesh's density of states is within 3% of the converged one. The phonons' own mesh wasn't refined. At q = (0.5, 0, 0), q = (0.5, 0, 0.5), q = (0.5, 0.5, 0) and q = (0.5, 0.5, 0.5) in the reciprocal axes of the cell that is given, where a distortion would double the primitive cell, the phonons are merely interpolated, so an instability there could be missed.", "Spin–orbit coupling is left out, which may matter with Au.", "In our tests on 20 superconductors, λ in r²SCAN was typically 1.5 times the value inferred from experiment."], "structure": {"cell": {"a": 8.364, "b": 5.002, "c": 6.403}, "sites": [["Ba", "4c", 0.1857, 0.25, 0.14], ["Au", "4c", 0.0381, 0.25, 0.6378]], "relaxed_in": "r²SCAN", "starting_structure": "a measured one from the Crystallography Open Database"}, "values": {"resistivity_300K_microohm_cm": 50, "resistivity_by_axis_300K_microohm_cm": {"a": 58, "b": 39, "c": 57}, "resistivity_rise_300K_percent_per_K": 0.34, "resistivity_77K_microohm_cm": 12, "resistivity_of_8nm_wire_along_best_of_three_axes_300K_microohm_cm": 61, "current_weighted_mean_free_path_300K_nm": 5.8, "drude_lifetime_300K_fs": 12, "electronic_thermal_conductivity_by_wiedemann_franz_300K_W_per_m_K": 15, "plasma_energy_eV": 2.9, "plasma_energy_by_axis_eV": {"a": 2.7, "b": 3.2, "c": 2.7}, "root_mean_square_fermi_speed_1e6_m_per_s": 0.4, "states_of_both_spins_at_fermi_level_per_eV_per_atom": 0.66, "electron_phonon_coupling_lambda": 0.36, "transport_electron_phonon_coupling": 0.35, "phonon_energy_below_which_half_of_the_transport_coupling_lies_meV": 6.5, "phonon_energy_below_which_half_of_the_resistivity_at_77K_lies_meV": 6.3}, "ground_state": {"method": "r²SCAN", "program": "dft", "energy_above_hull_meV_per_atom": 0, "magnetic_order": "none"}, "notes_on_the_results": {"notes": ["In μΩ cm, the resistivity is 1207 times the transport coupling, λ_tr, over the square of the plasma energy in eV, times 0.99 for how fully 300 K excites the phonons, and times 0.98 for the rest: the current favours the states that scatter least, and the bands change within kT of the Fermi level. The rise with temperature and the value at 77 K are by Ziman's formula, which at 77 K lay 10 to 80% above the full Boltzmann equation in our tests.", "The wire is a square one along b, the best of three directions at right angles, whose walls scatter every electron diffusely. Wires in other directions may differ: in our two tests on cubic metals, they gave up to 7% more in NiAl, and about twice as much in ReO₃."]}, "run_times": {"this_property": ["r²SCAN single point, 2 runs (8 atoms): 9 s (36 k-points) and 17 s (336 k-points) on 4 vCPUs.", "r²SCAN relaxation (8 atoms, 160 k-points, 4 steps): 10 s on 16 vCPUs (AMD EPYC).", "r²SCAN DFPT electron–phonon coupling with its ground state, Boltzmann resistivity and Eliashberg equations (8 atoms, 216 k-points, 8-point q-mesh, 4,096-point fine k- and q-mesh): 79 min on 60 vCPUs (Intel Xeon).", "Together these used 79 vCPU-hours."]}}